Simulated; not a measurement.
{"material": "an amorphous solid of 35.0% As, 65.0% Se by atoms", "nominal_atomic_percent": {"As": 35.0, "Se": 65.0}, "how_its_cells_were_made": "A learned potential (a NEP) cooled 6 melts of about 99 atoms (starting temperature 1200 K) at 0.7 K/ps, under 0.3 GPa, and another, PET-MAD, annealed them. VASP, in r²SCAN+rVV10 without spin, then relaxed each glass's atoms and volume at 0 K. The melts were cooled under a load, which was chosen to bring six trial glasses near their measured densities. So fast a quench leaves more disorder than a real glass has, and the composition may really crystallise or unmix.", "cell": "Number 6 of 6. One cell's values scatter about the glass's.", "atoms_in_the_cell": {"As": 34, "Se": 64}, "structure": {"method": "A learned potential's quench, last relaxed in r²SCAN+rVV10 by our DFT code.", "cubic_cell_side_angstrom": 14.214, "positions_angstrom": {"As": [[5.53, 12.46, 9.89], [4.35, 7.54, 8.79], [2.36, 13.31, 9.94], [9.87, 4.42, 2.01], [3.34, 5.37, 14.02], [11.35, 5.68, 11.57], [4.2, 1.22, 3.55], [12.55, 8.83, 9.83], [8.39, 12.35, 7.44], [6.53, 1.86, 0.65], [11.21, 12.97, 11.46], [8.68, 13.74, 13.82], [2.35, 6.28, 11.09], [10.41, 12.81, 4.43], [12.7, 10.73, 1.24], [13.46, 0.42, 4.67], [5.79, 9.25, 11.64], [13.2, 13.53, 14.16], [13.13, 3.74, 5.06], [4.38, 4.43, 6.61], [13.51, 12.76, 9.01], [9.17, 10.02, 2.85], [6.97, 2.35, 5.89], [2.73, 4.78, 3.06], [8.57, 4.42, 7.97], [9.43, 5.97, 4.8], [7.15, 5.37, 13.7], [7.47, 3.49, 10.86], [1.33, 9.75, 7.09], [9.6, 9.54, 11.42], [7.09, 8.83, 0.39], [2.97, 9.94, 13.7], [1.37, 6.41, 5.66], [12.52, 3.01, 13.92]], "Se": [[9.26, 14.17, 6.12], [10.27, 0.74, 12.46], [12.64, 1.79, 6.47], [0.45, 4.46, 6.75], [11.18, 6.47, 6.43], [0.03, 8.87, 1.37], [3.65, 0.99, 10.89], [13.84, 5.0, 0.13], [8.76, 12.41, 2.68], [2.91, 2.86, 9.7], [10.73, 6.51, 2.85], [5.49, 2.67, 7.84], [12.81, 12.01, 6.81], [14.04, 8.23, 5.93], [10.93, 4.64, 7.89], [7.47, 4.98, 1.85], [10.2, 8.76, 9.19], [14.19, 12.54, 1.9], [11.76, 10.04, 3.3], [3.43, 9.68, 11.34], [9.1, 2.5, 9.34], [2.7, 13.6, 3.84], [4.1, 11.77, 3.09], [6.67, 0.51, 12.84], [9.69, 3.58, 4.29], [6.67, 9.32, 2.65], [12.2, 3.46, 11.52], [3.39, 9.4, 5.91], [11.91, 9.6, 12.06], [11.93, 6.29, 13.86], [8.67, 0.96, 1.57], [1.59, 3.98, 11.33], [9.47, 9.18, 0.56], [7.86, 5.69, 9.92], [2.46, 12.34, 13.57], [11.42, 0.43, 3.31], [0.83, 0.34, 8.59], [6.26, 10.81, 13.42], [2.86, 9.92, 3.64], [7.15, 9.35, 5.91], [2.25, 3.58, 1.01], [2.07, 6.74, 8.69], [4.78, 0.38, 1.36], [0.4, 12.39, 12.5], [8.77, 3.77, 12.92], [5.18, 3.96, 13.23], [0.1, 1.41, 13.66], [9.09, 11.9, 11.15], [7.19, 13.89, 8.86], [13.21, 6.58, 10.27], [9.35, 9.28, 5.23], [11.46, 13.95, 9.28], [0.16, 2.32, 3.49], [0.9, 8.76, 13.41], [6.22, 0.43, 4.64], [3.85, 12.56, 8.18], [5.56, 6.48, 7.01], [5.81, 4.1, 4.68], [0.6, 5.9, 3.4], [6.54, 10.27, 9.59], [4.07, 6.44, 1.86], [6.58, 11.64, 5.97], [4.72, 6.01, 10.65], [0.69, 11.71, 5.83]]}}, "density": {"method": "The volume that VASP's r²SCAN+rVV10 gave after the learned potential's quench.", "known_error": "It was about 4% under the measured density in 32 chalcogenide glasses and films.", "g_per_cm3": 4.4}, "thermal_conductivity": {"method": "Calculated by the harmonic theory of Allen and Feldman, in r²SCAN+rVV10 without spin, by our plane-wave PAW DFT code. That relaxed the cell's atoms again at its volume, to 0.003 eV/Å, and found its force constants by perturbation theory, at 300 eV and Γ. They were interpolated to 4×4×4 wavevectors, with the long-ranged forces of the Born charges. A mode's diffusivity sums its couplings to the others by the heat flux, and we gave that sum's delta function a Gaussian's standard deviation of 0.39 meV, which is four spacings of the lower half of the modes. The modes have Bose–Einstein statistics, and the structure is frozen at every temperature. Anharmonicity, the long free paths of sound waves, any electrons' heat and a film's interfaces are left out.", "known_error": "It usually reads low, and it failed its check on changes. For about 35 chalcogenide glasses and films at room temperature, it gave a median of about 0.75 of the measured value, and 0.6 to 1.15 for eight in ten. Most bulk selenides read about 0.7, as did Ge₂Sb₂Te₅, the best-measured film, while one laboratory's films and two Te-rich glasses mostly read high. It followed the changes among bulk Ge–Ga–Se glasses, but among like tellurides it did worse than assuming none. Other temperatures are unchecked, and many such glasses soften or crystallise below 600 K.", "cautions": ["Some of these results are doubtful; see the notes after them."], "at_300_k_w_per_m_k": 0.158, "along_x_y_and_z_at_300_k_w_per_m_k": [0.171, 0.152, 0.15], "by_temperature_w_per_m_k": {"100 K": 0.141, "150 K": 0.15, "200 K": 0.154, "250 K": 0.156, "300 K": 0.158, "400 K": 0.159, "500 K": 0.159, "600 K": 0.16}, "notes_on_the_results": {"cautions": ["In this cell, some interpolated modes away from Γ are imaginary, and are left out."]}}, "dielectric_response": {"method": "Perturbation theory in r²SCAN+rVV10 by our DFT code, on one shifted k-point, with the ions' part from the harmonic modes at Γ. One soft mode can dominate that part in a cell.", "known_error": "These weren't checked against measurements, and defect levels in a quenched cell's gap can inflate them. In 99 chalcogenide cells the electronic constant was a median 6% above that of a method in VASP, and the static one 9%. In this cell, the program warned that the k-points may be too few for this response.", "electronic_dielectric_constant": 8.27, "static_dielectric_constant": 12.8, "mean_born_charges_e": {"As": 1.75, "Se": -0.93}}, "run_times": ["r²SCAN+rVV10 relaxation, perturbation theory with a field and Allen–Feldman sums in our DFT code (98 atoms): 1,018 s on 16 vCPUs (AMD EPYC)."]}